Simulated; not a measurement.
{"film": "amorphous In–Zn oxide (In:Zn = 2:1)", "defect": "an oxygen vacancy", "method": "Plane-wave PAW DFT in VASP 6.6.1, with the potentials In_d, Ga_d_GW, Zn, O and H, at 450 eV, in a periodic amorphous cell of about 72 metal atoms, made self-consistent at the one k-point (¼, ¼, ¼). Each run begins with a rough one in PBEsol, which in a charged cell gives a BRMIX warning, as it starts from neutral atoms. Every run is a single point at a structure that r²SCAN relaxed in our DFT code, in a cell that a learned potential had quenched. A defect's structure is a minimum from a search about one site. It needn't be the lowest there, nor its charge the stable one. The cell has one defect for about 100 O, and a uniform background cancels any charge. Its O are matched to the perfect film's by the least movement, which also names any vacant site, and a distance from the defect is from the nearest of that site and its H. r²SCAN and LAK are meta-GGAs, and HSE06 is a screened hybrid. A quadrupole coupling, as NMR sees it, is C_Q = eQV_zz/h, where V_zz is the largest principal value in size of the electric field gradient at the nucleus, with the atoms at rest and no spin. η is that tensor's asymmetry, from 0 to 1, and near 1 the sign of C_Q means little. Q is 2.85783 for ²H, −25.58 for ¹⁷O, 772 for ¹¹⁵In, 107 for ⁷¹Ga and 122 for ⁶⁷Zn, in mb (Pyykkö, Mol. Phys. 116, 1328, 2018), the last good to 8%. The cores are frozen, so their polarisation is left out. The atoms described are any H, any hydroxyl's O, the nearest metal to any H on metal and, where electrons are trapped, the nearby metal or pair of metals whose spheres gain most s electrons in r²SCAN. Beside an H, those must also match the metals that hold the electrons in our DFT code. If that leaves no O or no metal, the most changed one is added, which is that within 4 Å whose 1s level the defect moves most, up or down. In, Ga and Zn count as bonded to O within 2.65, 2.35 and 2.5 Å, and to H within 2.45, 2.2 and 2.25, and H to O within 1.3.", "film's_making": "The film is modelled by 8 cubic, periodic and stoichiometric cells of 168 atoms, with no surface and no hydrogen of their own. A learned potential cooled each from a melt, at 30 K/ps from 1,900 to 700 K, at no pressure. Most compositions were cooled more slowly, but those like this one then tend to crystallise. r²SCAN relaxed the cells to zero pressure, though a cube keeps a shear stress of about 1 GPa, and aged them: it put a vacancy (neutral, and +2) or a proton at each O, or a hydride beside each metal atom, relaxed, undid that and relaxed again, and kept any form that was over 0.04 eV lower with no O–O or metal–metal bond. A wider search can still find lower ones. A sputtered or ALD film isn't made so, and its structure may differ.", "known_errors": "Against PySCF's r²SCAN with all electrons in 11 small molecules, the gradients at In, Ga and Zn were on average 10 to 12% too small with the usual potentials, and 2 to 4% with semicore ones, which free the next s and p shells. With either they were about 4% too small at O, and 3% too large at H. In four cells of amorphous InGaZnO₄, semicore potentials raised In's by 10%, Ga's by 9% and Zn's by 4%. No value here is corrected for that. In five defects' cells with the usual potentials, a cutoff of 600 eV or four k-points moved an element's in r²SCAN by under 1% on average. No larger cell was tried, and no second code has repeated a film.", "lab_check": "Against seven measured couplings of Zn, Ga and O in crystalline oxides and hydroxides, r²SCAN's median miss was 20%, which misses our bar of 15%, LAK's 20% and HSE06's 18%. r²SCAN's were 20 to 26% too small at three Ga, 43% at the one Zn, and up to 17% too large at three O. With semicore potentials, which we tried afterwards, its median miss was 18%. We found none at In or H, or in a film.", "series": "Quadrupole couplings: oxygen vacancies in amorphous In–Zn oxide (In:Zn = 2:1)", "cell": {"name": "cell 6, site 77", "atoms_with_no_defect": "In48 Zn24 O96", "side_Å": 13.01, "film's_density_g/cm³": 6.48}, "charge": "0", "metals_about_the_vacant_site_in_the_perfect_film": "InZn2", "atoms_within_4_Å_of_the_defect_or_described_below,_by_their_numbers_in_this_cell,_xyz_in_Å": "the vacant site: 0.00 0.00 0.00; Zn 71: -0.07 -0.48 1.65; In 41: -0.99 1.53 0.28; Zn 49: 2.09 0.44 -1.19; O 140: 0.62 0.53 -2.57; O 99: 0.90 -2.19 1.53; O 125: 2.13 -1.57 -1.22; O 118: -1.98 1.66 -1.68; O 112: 2.52 1.79 0.06; O 147: -3.03 0.59 0.46; In 36: -3.08 -0.24 -1.57; In 28: 0.78 -1.57 -3.01; O 101: -1.51 -1.73 2.62; O 130: -0.04 3.49 0.01; Zn 64: -0.47 2.11 -2.80; O 84: -0.06 0.40 3.52; O 152: -2.96 -2.05 -0.46; In 22: 1.31 -3.39 -0.21; O 113: -1.55 -1.53 -2.96; In 19: -3.13 -1.18 1.54; Zn 51: 1.61 3.18 1.04; In 27: -1.58 -3.16 -1.57; O 76: -1.93 2.77 1.99; O 95: 2.88 -0.11 2.78", "about_this_form": ["In r²SCAN this form's highest filled level lies 0.3 to 0.7 eV under the conduction edge. ", "The film doesn't go back once this defect is undone, so its changes include a lasting rearrangement."], "nuclei": [{"nucleus": "¹⁷O of atom 84", "is": "the most changed O within 4 Å", "neighbours_(and_how_many_O_each_metal_has)": "Zn at 1.93 Å (4 O), Zn at 2.07 Å (3 O), In at 2.16 Å (6 O), In at 2.41 Å (6 O)", "from_the_defect_Å": 3.54, "in_the_perfect_film": "Zn at 1.89 Å (4 O), In at 2.16 Å (6 O), In at 2.21 Å (6 O)", "moved_from_there_Å": 0.18, "in_the_perfect_film_in_r²SCAN": {"C_Q_MHz": 4.5, "η": 0.45}, "C_Q_MHz": {"r²SCAN": -1.53, "LAK": -1.53, "HSE06": -1.48}, "η": {"r²SCAN": 0.07, "LAK": 0.18, "HSE06": 0.1}}, {"nucleus": "¹¹⁵In of atom 41", "is": "a metal with a share of the trapped electrons", "neighbours": "O at 2.20, 2.20, 2.25 and 2.30 Å; nearest metal Zn at 2.60 Å", "from_the_defect_Å": 1.84, "in_the_perfect_film": "O at 2.04, 2.14, 2.16, 2.16 and 2.17 Å; nearest metal Zn at 3.18 Å", "moved_from_there_Å": 0.2, "s_electrons_gained_in_r²SCAN": 0.14, "in_the_perfect_film_in_r²SCAN": {"C_Q_MHz": -193, "η": 0.81}, "C_Q_MHz": {"r²SCAN": -240, "LAK": -256, "HSE06": -259}, "η": {"r²SCAN": 0.79, "LAK": 0.73, "HSE06": 0.76}}, {"nucleus": "⁶⁷Zn of atom 71", "is": "a metal with a share of the trapped electrons", "neighbours": "O at 1.97, 2.07 and 2.14 Å; nearest metal In at 2.60 Å", "from_the_defect_Å": 1.72, "in_the_perfect_film": "O at 1.87, 1.98, 2.08 and 2.11 Å; nearest metal Zn at 2.71 Å", "moved_from_there_Å": 1.37, "s_electrons_gained_in_r²SCAN": 0.07, "in_the_perfect_film_in_r²SCAN": {"C_Q_MHz": -25.7, "η": 0.91}, "C_Q_MHz": {"r²SCAN": 22.6, "LAK": 23.6, "HSE06": 23.5}, "η": {"r²SCAN": 0.69, "LAK": 0.7, "HSE06": 0.72}}], "other_atoms_within_4_Å": {"columns": "the atom (and its neighbours), its distance from the defect in Å, C_Q in MHz in the perfect film in r²SCAN, the same here in r²SCAN, LAK and HSE06, and η here in r²SCAN", "rows": ["Zn 49 (4 O, was 5 O) 2.44 -19.9 24.2 24.7 -24.7 0.95", "O 140 (InZn3) 2.70 4.08 4.02 3.84 4.13 0.91", "O 99 (InZn3, was In2Zn2) 2.82 5.73 3.40 3.22 3.52 0.87", "O 125 (In2Zn2) 2.92 4.07 3.27 3.11 3.39 0.69", "O 118 (In3Zn) 3.08 2.25 3.50 3.23 3.71 0.48", "O 112 (InZn3) 3.09 1.22 1.75 1.70 1.80 0.70", "O 147 (In4) 3.12 2.10 2.46 2.31 2.72 0.60", "In 36 (6 O, was 5 O) 3.46 221 -268 -266 -282 0.88", "In 28 (6 O) 3.48 -130 -163 -161 -172 0.38", "O 101 (InZn3) 3.48 -3.06 -3.56 -3.32 -3.79 0.48", "O 130 (In2Zn2) 3.49 -2.40 -1.77 -1.62 -1.85 0.77", "Zn 64 (4 O) 3.54 -12.8 16.7 17.1 17.1 0.69", "O 152 (In3Zn) 3.63 1.23 1.63 1.46 1.81 0.36", "In 22 (5 O, was 6 O) 3.64 219 -147 -143 -154 0.58", "O 113 (In4) 3.67 2.34 -2.45 -2.27 -2.62 0.67", "In 19 (5 O) 3.69 165 203 202 215 0.44", "Zn 51 (4 O) 3.71 -17.1 14.9 15.3 15.2 0.87", "In 27 (5 O) 3.86 -206 307 302 324 0.52", "O 76 (In4) 3.91 -2.08 2.41 2.31 2.60 0.99", "O 95 (In2Zn2) 4.00 -2.16 -1.92 -1.85 -1.91 0.61"]}, "run_times": ["r²SCAN ground state, with core levels and field gradients, in VASP, 2 runs (167 to 168 atoms): 589 to 827 s each on 16 vCPUs (AMD EPYC, Intel Xeon).", "LAK ground state, with core levels and field gradients, in VASP (167 atoms): 634 s on 16 vCPUs (AMD EPYC).", "HSE06 ground state, with core levels and field gradients, in VASP (167 atoms): 2,191 s on 16 vCPUs (AMD EPYC)."]}